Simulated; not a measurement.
{"formula": "AgCuPO4", "space_group": "P2_1/c", "property": "altermagnetism and spin splitting", "method": {"name": "r²SCAN", "program": "dft", "known_error": "Its classing of a given order agreed with a second analysis for all 137 antiferromagnets in our tests, so it is as sure as the calculated order and structure."}, "notes": ["The remaining notes are on the crystal's structure and ground state.", "r²SCAN binds monovalent Cu in oxides too weakly against divalent Cu and the metal, by about 0.1 eV for each Cu atom in our test against measurement. So it makes Cu₂O unstable against CuO and Cu, though the real one is stable.", "r²SCAN can choose the wrong magnetic order, or give one to a crystal that really has none."], "caution": "The crystal's structure or ground state is in some doubt; see the notes after the results.", "values": {"is_altermagnet": false, "largest_spin_moment_within_a_sphere_μB": 0.69, "best_other_order_less_best_altermagnet_meV_per_magnetic_atom": -14}, "structure": {"cell": {"a": 7.865, "b": 5.594, "c": 7.535, "beta": 98.68}, "sites": [["Ag", "4e", 0.0688, 0.1195, 0.3071], ["Cu", "4e", 0.4076, 0.1203, 0.6384], ["P", "4e", 0.2754, 0.6172, 0.4912], ["O", "4e", 0.1053, 0.7473, 0.4892], ["O", "4e", 0.2723, 0.0143, 0.8123], ["O", "4e", 0.3109, 0.0592, 0.1519], ["O", "4e", 0.4274, 0.6965, 0.0192]], "relaxed_in": "r²SCAN", "starting_structure": "a measured one from the Crystallography Open Database"}, "ground_state": {"method": "r²SCAN", "program": "dft", "energy_above_hull_meV_per_atom": 3, "magnetic_order": "antiferromagnetic"}, "notes_on_the_results": {"notes": ["In the calculated order, spins are opposed in all of the Cu–Cu pairs at 3.03 Å and in all at 3.47 Å. The real crystal's pattern can be another.", "It isn't an altermagnet, since an inversion takes one spin's atoms to the other's, which makes the two spins' bands the same at every k-point. Of the orders that were searched, the best altermagnet lies 14 meV per Cu higher. That compares the best order of each sort on the structure and k-points of the search's rougher runs, and so leaves out what each gains by relaxing.", "The remaining notes are on the crystal's structure and ground state.", "Without a U, the gap in r²SCAN of a compound with moments on an open d shell can be several times too narrow."]}}